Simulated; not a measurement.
{"formula": "SiSe2", "space_group": "I4/mcm", "property": "point defect", "of": {"defect": "B on Si's site"}, "method": {"name": "DD-RSH-CAM supercell at one k-point, with the atoms held where r²SCAN+rVV10 left them after a search in PBEsol, and corrected for its size", "program": "VASP 6.6.1, with our DFT code for the band gap and the permittivities, and pydefect 0.10.1 for the correction", "known_error": "Four deep acceptors' levels were 0.4 to 1.2 eV deeper than measured."}, "notes": ["Charges from +1 to −1 were calculated, in a supercell of 48 atoms whose images lie 11.8 Å apart. There, at one mean-value k-point, away from Γ, VASP relaxed seven defect structures with PBEsol, and then, with r²SCAN+rVV10, the best at each charge that the defect held. A relaxation stops, often at its first step in the second functional, once it is predicted to gain under 4 meV more in the first or 8 meV in the second, and that gain is counted. One that runs out of steps may have up to 50 meV left. The size correction (after Kumagai and Oba) uses a static permittivity of 4.2 to 9.0 by axis.", "Only the nearest neighbours are listed, so longer bonds may be left out.", "The remaining notes are on the crystal's structure and ground state.", "The gap in r²SCAN+rVV10 is typically 20 to 30% too narrow, by our tests."], "caution": "The crystal's structure or ground state is in some doubt; see the notes after the results.", "values": {"host_band_gap_eV": 3.28, "stable_charges": [0, -1], "transition_levels": [{"charges": "0/-1", "above_valence_band_eV": 1.22, "below_conduction_band_eV": 2.06}]}, "structure": {"cell": {"a": 7.822, "c": 5.91}, "sites": [["Si", "4b", 0, 0.5, 0.25], ["Se", "8h", 0.1573, 0.6573, 0]], "relaxed_in": "r²SCAN+rVV10", "starting_structure": "a calculated one from the Materials Project"}, "ground_state": {"method": "r²SCAN+rVV10", "program": "our DFT code", "energy_above_hull_meV_per_atom": 30, "magnetic_order": "none"}, "notes_on_the_results": {"notes": ["VASP then ran DD-RSH-CAM on three of the defect's structures and on the perfect cell, with the atoms held. Those are the states that were stable in r²SCAN or might become so, and the hybrid hasn't tested any other charge. The valence-band top is the perfect cell's highest level, moved by r²SCAN's step from its k-point to the true top, and the gap of 3.3 eV is DD-RSH-CAM's by our DFT code. DD-RSH-CAM's share of exact exchange falls from 100% at short range to 22% at long range, which is the inverse of the crystal's electronic permittivity, and is half way between at 0.4 Å.", "As the Fermi level rises through the gap, the defect's charge goes from 0 to −1. (0/−1) lies 1.22 eV above the valence-band top and 2.06 eV below the conduction-band bottom. No positive state was found to be stable in the gap (though the crossing (+1/0) lies only 0.09 eV inside the valence band).", "Counting from the valence-band top, the study from r²SCAN+rVV10's energies, in HSE06's gap of 2.5 eV, has (0/−1) at 0.95 eV. That puts (0/−1) 1.56 eV below HSE06's conduction-band bottom.", "At a charge of −1, it has 4 Se at 2.09 Å, where Si had 4 Se at 2.28 Å. At a charge of 0, with one unpaired electron and 82% of the atoms' spin on four Se, it has 4 Se at 2.07 Å, where Si had 4 Se at 2.28 Å.", "The remaining notes are on the crystal's structure and ground state.", "The crystal lies 30 meV per atom above another structure of this formula, one built by analogy with a form of SiS₂, in space group P2_1/c, whose strongest bonds, judged by their lengths, form layers."]}, "run_times": {"this_property": ["Our DFT code, r²SCAN DFPT permittivity and Born charges with their ground state (6 atoms, 96 k-points, further k-points of its own for the field's response): 28 s on 4 vCPUs (AMD EPYC).", "Our DFT code, RPA@r²SCAN dielectric matrix at one q-point with its ground state (6 atoms, 3 k-points, 754 empty bands, 150 eV screening cutoff): 6 s on 16 vCPUs (AMD EPYC).", "Our DFT code, DD-RSH-CAM single point (6 atoms, 45 k-points): 10 s on 16 vCPUs (AMD EPYC).", "Our DFT code, DD-RSH-CAM's screened stand-in single point with band energies (6 atoms, 45 k-points, bands at 3 k-points): 21 s on 16 vCPUs (AMD EPYC).", "Our DFT code, r²SCAN single point, 2 runs (6 atoms): 5 s (45 k-points) and 7 s (256 k-points) on 4 vCPUs (AMD EPYC).", "Our DFT code, r²SCAN single point with band energies, 3 runs (6 atoms, 45 k-points): from 5 s (bands at 25 k-points) to 10 s (bands at 60 k-points) on 4 vCPUs (AMD EPYC), summing to 22 s.", "Our DFT code, HSE06 single point with band energies (6 atoms, 45 k-points, bands at 3 k-points): 19 s on 16 vCPUs (Intel Xeon).", "Our DFT code, r²SCAN single point with band energies (6 atoms, 5×5×5 k-mesh, bands at 4 k-points): 5 s on 4 vCPUs (Intel Xeon).", "Our DFT code, r²SCAN DFPT Γ-point phonons, permittivity and Born charges with their ground state (6 atoms, 96 k-points, further k-points of its own for the field's response): 21 s on 16 vCPUs (Intel Xeon).", "pydefect, finite-size charge corrections, 14 runs: 2 to 3 s each on 4 vCPUs, summing to 31 s.", "Its runs, timed or not, include those on the perfect crystal, and the semilocal search for the defect's structures."]}}